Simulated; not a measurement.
{"formula": "ScMgZn4", "space_group": "F-43m", "property": "relaxed structure and formation energy", "method": {"name": "r²SCAN", "program": "dft", "known_error": "On alloys and other crystals with few anions or none in our tests, it missed measured formation enthalpies by 0.05 eV per atom and volumes by 1.5% on average. Its competing phases and elements may have used any of our builds. Put on one zero, their energies agreed within 0.13 meV per atom in nine of ten, but about one magnetic run in fifty ended in another state."}, "notes": ["A learned potential took the relaxation's first steps, and DFT finished it. No distortion of lower symmetry was looked for, except any that an order of spins or orbitals brings, so the crystal may be unstable against one.", "The hull is built from a list of measured and predicted phases of these elements, in the same method. Most of those were relaxed by a learned potential and then loosely by DFT, which in a few left the potential's cell as it was.", "In our tests the cohesive energies of 22 transition metals missed by 0.4 eV per atom on average, and a compound carries its elements' errors in proportion.", "The states at the Fermi level are averaged over about 0.1 eV.", "The formation energy is relative to hcp Sc (ferromagnetic in r²SCAN, unlike the real metal; the moments lower that metal by about 40 meV per Sc atom), hcp Mg and hcp Zn."], "values": {"formation_energy_eV_per_atom": -0.258, "energy_above_hull_meV_per_atom": 37, "cohesive_energy_eV_per_atom": 2.2, "band_gap_eV": 0.0, "states_at_fermi_level_per_eV_per_atom": 0.33, "unenhanced_sommerfeld_coefficient_mJ_per_K2_per_mol_of_atoms": 0.77, "density_g_per_cm3": 5.61, "volume_Å3_per_atom": 16.31, "magnetic_order": "none", "dimensions_of_bonding": 3, "is_polar": false, "nearest_neighbours_Å": {"Zn–Zn": 2.57, "Mg–Zn": 3.03, "Sc–Zn": 3.03}, "neighbours": {"Sc": "12 Zn at 3.03 Å and 4 Mg at 3.17 Å", "Mg": "12 Zn at 3.03 Å and 4 Sc at 3.17 Å", "Zn": "6 Zn (3 at 2.57 and 3 at 2.61 Å), 3 Sc at 3.03 Å and 3 Mg at 3.03 Å [icosahedron]"}, "lowest_mixture_of_other_formulas": [{"formula": "ScMg3Zn8", "space_group": "P3m1", "share_of_atoms": 0.5, "formation_energy_eV_per_atom": -0.232, "structure_is_from": "the Materials Project"}, {"formula": "ScZn3", "space_group": "Pnma", "share_of_atoms": 0.333, "formation_energy_eV_per_atom": -0.359, "structure_is_by_analogy": true}, {"formula": "ScMgZn2", "space_group": "Fm-3m", "share_of_atoms": 0.167, "formation_energy_eV_per_atom": -0.33, "structure_is_from": "the Materials Project"}], "energy_above_that_mixture_meV_per_atom": 33}, "structure": {"cell": {"a": 7.316}, "sites": [["Sc", "4a", 0, 0, 0], ["Mg", "4c", 0.25, 0.25, 0.25], ["Zn", "16e", 0.6259, 0.6259, 0.6259]], "relaxed_in": "r²SCAN", "before_relaxation": {"source": "a calculated one from the Alexandria database", "space_group": "F-43m", "cell": {"a": 7.403}, "sites": [["Sc", "4a", 0, 0, 0], ["Mg", "4c", 0.25, 0.25, 0.25], ["Zn", "16e", 0.6259, 0.6259, 0.6259]]}}, "notes_on_the_results": {"notes": ["The crystal lies 37 meV per atom above another structure of this formula, one built by analogy with a form of PrMgZn₄, in space group P6/mmm. That structure has a formation energy of −0.295 eV per atom and 16.8 Å³ per atom, and is listed with 6 atoms in its primitive cell. On its own mesh of k-points, that structure's gap is zero in r²SCAN.", "No lower state came from starting with parallel or opposed spins."]}, "run_times": {"relaxation_and_ground_state": ["The learned potential PET-MAD, first guess at the structure, which DFT may not use (6 atoms): 16 s on 4 vCPUs (AMD EPYC).", "r²SCAN single point, 10 runs: from 6 s (6 atoms, 7×7×7 k-mesh, light settings) to 29 s (12 atoms, 256 k-points, spin-polarised, light settings) on 4 vCPUs (Intel Xeon), summing to 2.2 min.", "r²SCAN relaxation (6 atoms, 7×7×7 k-mesh, 4 steps): 10 s on 4 vCPUs (Intel Xeon).", "r²SCAN single point with band energies (6 atoms, 432 k-points, bands at 96 k-points): 20 s on 4 vCPUs (Intel Xeon).", "Together these used 12 vCPU-minutes."]}}